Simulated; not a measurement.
{"formula": "Ag3HfF9", "space_group": "Cc", "property": "magnetic ground state among collinear orders", "method": {"name": "r²SCAN", "program": "dft", "known_error": "On insulators without a U in our tests, it told rightly whether a magnet has a net moment or is an antiferromagnet in 124 of 135, missed measured ordered moments by 0.4 μB on average, and gave an order to 9 of 22 that really have none. Its competing phases and elements may have used any of our builds. Put on one zero, their energies agreed within 0.13 meV per atom in nine of ten, but about one magnetic run in fifty ended in another state."}, "notes": ["The moments are spins alone, and a site's is that within a sphere whose radius is about 0.4 of its atom's shortest bond.", "A label such as Ag1 counts that element's sites, in the structure's order.", "The values with spin–orbit coupling rest on a further run, with no atom moved and the spins started along c. All the others leave it out."], "caution": "Some of these results are doubtful; see the notes after them.", "values": {"magnetic_order": "antiferromagnetic", "kind_of_order_is_decided_in_this_method": true, "net_moment_μB_per_formula_unit": 0.0, "site_moments_μB": {"Ag1": [0.13, -0.13], "Ag2": [0.46, -0.46], "Ag3": [0.44, -0.44], "F1": [0.06, -0.06], "F2": [0.07, -0.07], "F3": [0.05, -0.05], "F9": [0.22, -0.22]}, "with_spin_orbit": {"sizes_of_spin_moments_μB": {"Ag": {"from": 0.13, "to": 0.46}, "F": {"from": 0.0, "to": 0.22}}}, "without_it_on_the_same_k_points": {"sizes_of_spin_moments_μB": {"Ag": {"from": 0.13, "to": 0.46}, "F": {"from": 0.0, "to": 0.22}}}, "list_of_orders": [{"order": "the ground state's order (spins opposed in none of the Ag2–Ag3 pairs at 3.67 Å, all at 3.92 Å and none at 4.33 Å)", "energy_meV_per_magnetic_atom": -1.9}, {"order": "spins opposed in none of the Ag2–Ag3 pairs at 3.67 Å, all at 3.92 Å and all at 4.33 Å (0.3 μB on Ag)", "energy_meV_per_magnetic_atom": -1.3}, {"order": "spins opposed in all of the Ag2–Ag3 pairs at 3.67 Å, all at 3.92 Å and all at 4.33 Å (0.3 μB on Ag)", "energy_meV_per_magnetic_atom": 0}]}, "structure": {"cell": {"a": 13.188, "b": 5.406, "c": 10.708, "beta": 109.9}, "sites": [["Ag", "4a", 0, 0.0096, 0], ["Ag", "4a", 0.0125, 0.4946, 0.263], ["Ag", "4a", 0.3043, -0.0379, 0.9029], ["Hf", "4a", 0.2233, 0.5031, 0.113], ["F", "4a", 0.0775, 0.6685, 0.1334], ["F", "4a", 0.1064, 0.3201, -0.058], ["F", "4a", 0.1809, 0.2293, 0.46], ["F", "4a", 0.2639, 0.1873, 0.7164], ["F", "4a", 0.154, 0.2414, 0.1895], ["F", "4a", 0.354, 0.3709, 0.2633], ["F", "4a", 0.4126, 0.1796, 0.5902], ["F", "4a", 0.3137, 0.3758, 0.011], ["F", "4a", 0.4434, 0.1555, 0.8915]], "relaxed_in": "r²SCAN", "starting_structure": "a calculated one from the Alexandria database"}, "ground_state": {"method": "r²SCAN", "program": "dft", "energy_above_hull_meV_per_atom": 56}, "notes_on_the_results": {"notes": ["By their coarse meshes of k-points, the list's energies can be several meV off.", "The crystal's relaxation moved far from the starting structure.", "Spins are parallel out to 3.55 Å, and opposed in all of the Ag2–Ag3 pairs at 3.90 Å and in none at 4.38 Å. The spins form alternating (111) layers, 2.0 to 2.2 Å apart.", "This is the lowest state found from 19 collinear starts. The list's distances and energies, per magnetic atom, are from rougher runs with fewer k-points, on one structure from earlier in the search, far from the final one. With the two compared states relaxed and with the full k-points, this state lies 190 meV per magnetic atom below parallel spins. The atoms that count as magnetic here are 2/3 of the Ag.", "This order ends lower than in the list, after a relaxation that strains the crystal by up to 1.2% and shifts atoms by up to 0.13 Å.", "A start with parallel spins that is relaxed from this order's structure ends 18.2 meV per magnetic atom above it. So the larger difference holds a change of structure, and isn't only a coupling of the spins.", "Without a U, the gap in r²SCAN of a compound with moments on an open d shell can be several times too narrow."]}}